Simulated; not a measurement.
{"formula": "Rh2TiSn", "space_group": "I4/mmm", "property": "relaxed structure and ground state", "method": {"name": "PBE", "program": "dft", "in_general": "The crystal is relaxed with density functional theory in a plane-wave PAW code, using PBE, a GGA functional, with spin. DFT starts from a learned potential's guess (PET-MAD or PET-OMat) where that lies near the starting structure, and from the starting structure too where the guess goes far. A few collinear magnetic orders are tried wherever a moment survives, and the relaxation keeps the starting symmetry unless such an order lowers it. All this is at 0 K, for perfectly ordered crystals, without zero-point energy, spin–orbit coupling, a Hubbard U or long-range dispersion forces."}, "values": {"volume_Å3_per_atom": 15.86, "density_g_per_cm3": 9.75, "formation_energy_eV_per_atom": -0.718, "band_gap_eV": 0.0, "magnetic_order": "none"}, "structure": {"cell": {"a": 4.145, "c": 7.382}, "sites": [["Rh", "4d", 0, 0.5, 0.25], ["Ti", "2a", 0, 0, 0], ["Sn", "2b", 0, 0, 0.5]], "relaxed_in": "PBE", "starting_structure": "a calculated one from the Open Quantum Materials Database", "before_relaxation": {"space_group": "I4/mmm", "cell": {"a": 4.146, "c": 7.364}, "sites": [["Rh", "4d", 0, 0.5, 0.25], ["Ti", "2a", 0, 0, 0], ["Sn", "2b", 0, 0, 0.5]]}}, "notes_on_the_results": {"notes": ["Relaxed Rh₂TiSn: space group I4/mmm, 4 atoms in the primitive cell, 15.86 Å³ per atom, 9.75 g/cm³", "Neighbours: Rh has 4 Ti at 2.78 Å, 4 Sn at 2.78 Å and 4 Rh at 2.93 Å [cuboctahedron]. Ti has 8 Rh at 2.78 Å and 4 Sn at 2.93 Å [cuboctahedron]. Sn has 8 Rh at 2.78 Å and 4 Ti at 2.93 Å [cuboctahedron].", "Formation energy: −0.718 eV per atom, from fcc Rh (space group Fm-3m), hcp Ti (space group P6_3/mmc) and grey Sn (space group Fd-3m).", "Magnetism: no moments. No lower state came from starting with parallel or opposed spins.", "Band gap (PBE): none, so it is a metal. The density of states at the Fermi level, averaged over about 0.1 eV, is 0.53 per eV per atom."]}, "run_times": {"this_calculation": ["The learned potential PET-MAD, first guess at the structure, which DFT may not use (4 atoms): 10 s on 4 vCPUs (Intel Xeon).", "PBE single point, 8 runs: from 5 s (4 atoms, 144 k-points, spin-polarised) to 14 s (8 atoms, 300 k-points, spin-polarised, light settings) on 4 vCPUs (Intel Xeon), summing to 62 s.", "PBE relaxation, 2 runs (4 atoms): 9 s (600 k-points, 6 steps) and 18 s (3,456 k-points, 4 steps) on 4 vCPUs (Intel Xeon).", "PBE single point with band energies (4 atoms, 800 k-points, bands at 301 k-points): 9 s on 4 vCPUs (Intel Xeon).", "Together these used 7.2 vCPU-minutes."]}}